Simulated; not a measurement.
{"formula": "Ce2H2I3Cl", "space_group": "P3m1", "property": "band gap", "method": {"name": "HSE06, without phonons or spin–orbit coupling", "program": "dft", "known_error": "In our tests HSE06 gave no result for about one crystal in 500."}, "notes": ["The remaining notes are on the crystal's structure and ground state.", "r²SCAN leaves the 4f electron of trivalent Ce at the Fermi level, which can make an insulator a metal. A partly filled 4f shell has several states in r²SCAN, and a calculation can end in one that is up to 0.1 eV per atom above the lowest.", "Beside the open 4f shell of trivalent Ce, Eu or Yb, the gap in r²SCAN+rVV10 usually opens at the 4f levels, and was 4 to 8 times too narrow in our tests on five oxides.", "r²SCAN+rVV10 can choose the wrong magnetic order, or give one to a crystal that really has none."], "caution": "The crystal's structure or ground state is in some doubt; see the notes after the results.", "values": {"band_gap_eV": null}, "structure": {"cell": {"a": 4.118, "c": 14.827}, "sites": [["Ce", "1a", 0, 0, 0], ["Ce", "1a", 0, 0, 0.4726], ["H", "1b", "1/3", "2/3", 0.4763], ["H", "1c", "2/3", "1/3", 1], ["I", "1b", "1/3", "2/3", 0.1471], ["I", "1b", "1/3", "2/3", 0.8529], ["I", "1c", "2/3", "1/3", 0.6209], ["Cl", "1c", "2/3", "1/3", 0.3591]], "relaxed_in": "r²SCAN+rVV10", "starting_structure": "a calculated one from the Open Quantum Materials Database"}, "ground_state": {"method": "r²SCAN+rVV10", "program": "dft", "energy_above_hull_meV_per_atom": 5, "band_gap_eV": 0.68, "band_gap_with_spin_orbit_eV": 0.62, "magnetic_order": "antiferromagnetic", "kind_of_order_is_decided_in_this_method": false}, "notes_on_the_results": {"notes": ["HSE06 gave no result. The electrons did not reach self-consistency.", "The remaining notes are on the crystal's structure and ground state.", "The magnetic order is undecided, since the states that were compared may fill their orbitals differently.", "In its magnetic order, a distortion strains the crystal by up to 0.3% and shifts atoms by up to 0.01 Å, which is averaged out in the structure that is given."]}, "run_times": {"this_property": ["HSE06 single point with band energies, with its SCF unconverged, 4 runs (16 atoms, 15 k-points, bands at 5 k-points, spin-polarised): 35 s to 5.0 min each on 16 vCPUs, summing to 13 min.", "PBEsol+U single point, with its SCF unconverged (16 atoms, 10 k-points, spin-polarised): 7.8 min on 4 vCPUs (Intel Xeon).", "PBEsol+U single point, 2 runs (16 atoms, 10 k-points, spin-polarised): 76 s to 5.4 min each on 4 vCPUs (Intel Xeon).", "PBEsol+U search for the lowest filling of the orbitals (16 atoms, 10 k-points, spin-polarised, light settings): 2.1 min on 4 vCPUs (Intel Xeon).", "Together these used 4.4 vCPU-hours."]}}